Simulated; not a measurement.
{"formula": "Nb2V4C3P3", "space_group": "C2/c", "property": "relaxed structure and formation energy", "method": {"name": "r²SCAN", "program": "dft", "known_error": "On compounds other than oxides and halides in our tests, it missed measured formation enthalpies by 0.06 eV per atom and volumes by 1.6% on average. Its competing phases and elements may have used any of our builds. Put on one zero, their energies agreed within 0.13 meV per atom in nine of ten, but about one magnetic run in fifty ended in another state."}, "notes": ["A learned potential took the relaxation's first steps, and DFT finished it. No distortion of lower symmetry was looked for, except any that an order of spins or orbitals brings, so the crystal may be unstable against one.", "The hull is built from a list of measured and predicted phases of these elements, in the same method. Most of those were relaxed by a learned potential and then loosely by DFT, which in a few left the potential's cell as it was.", "In our tests the cohesive energies of 22 transition metals missed by 0.4 eV per atom on average, and a compound carries its elements' errors in proportion.", "The states at the Fermi level are averaged over about 0.1 eV.", "A label such as V1 counts that element's sites, in the structure's order.", "Our list of phases has no other structure of this formula, so none was compared."], "values": {"formation_energy_eV_per_atom": -0.784, "energy_above_hull_meV_per_atom": 48, "cohesive_energy_eV_per_atom": 6.16, "band_gap_eV": 0.0, "states_at_fermi_level_per_eV_per_atom": 0.43, "unenhanced_sommerfeld_coefficient_mJ_per_K2_per_mol_of_atoms": 1.02, "density_g_per_cm3": 6.01, "volume_Å3_per_atom": 11.94, "magnetic_order": "none", "dimensions_of_bonding": 3, "is_polar": false, "nearest_neighbours_Å": {"V–C": 2.06, "Nb–C": 2.15, "V–P": 2.45}, "neighbours": {"Nb": "3 C (1 at 2.15 and 2 at 2.19 Å), 3 P (2 at 2.53 and 1 at 2.54 Å), 8 V at 2.87 to 3.17 Å and 2 Nb at 2.93 and 3.27 Å [NbC₃P₃ octahedron, angles 83 to 96°]", "V1": "3 C (1 at 2.06, 1 at 2.11 and 1 at 2.12 Å), 3 P (2 at 2.45 and 1 at 2.47 Å), 5 V (2 at 2.80, 2 at 3.14 and 1 at 3.17 Å) and 4 Nb (1 at 2.87, 2 at 3.14 and 1 at 3.17 Å) [VC₃P₃ octahedron, angles 77 to 97°]", "V2": "3 C (1 at 2.06 and 2 at 2.12 Å), 3 P (2 at 2.45 and 1 at 2.47 Å), 5 V (2 at 2.80, 2 at 3.14 and 1 at 3.17 Å) and 4 Nb at 2.87 to 3.17 Å [VC₃P₃ octahedron, angles 77 to 97°]", "C1": "4 V (2 at 2.11 and 2 at 2.12 Å) and 2 Nb at 2.15 Å", "C2": "4 V (2 at 2.06 and 2 at 2.12 Å) and 2 Nb at 2.19 Å", "P1 and P2": "4 V at 2.45 to 2.47 Å and 2 Nb at 2.53 to 2.54 Å"}, "lowest_mixture_of_other_formulas": [{"formula": "NbP", "space_group": "I4_1md", "share_of_atoms": 0.333, "formation_energy_eV_per_atom": -1.107, "structure_is_from": "the Materials Project"}, {"formula": "V2CP", "space_group": "P6_3/mmc", "share_of_atoms": 0.333, "formation_energy_eV_per_atom": -0.783, "structure_is_from": "the Materials Project"}, {"formula": "V6C5", "space_group": "P3_112", "share_of_atoms": 0.306, "formation_energy_eV_per_atom": -0.662, "structure_is_from": "the Materials Project"}, {"formula": "C", "share_of_atoms": 0.028}], "energy_above_that_mixture_meV_per_atom": 48}, "structure": {"cell": {"a": 9.454, "b": 5.456, "c": 11.548, "beta": 105.78}, "sites": [["Nb", "8f", 0.0496, 0.0835, 0.8969], ["V", "8f", 0.1156, 0.4193, 0.0961], ["V", "8f", 0.2168, 0.4152, 0.4038], ["C", "4c", 0.25, 0.25, 0], ["C", "8f", 0.0858, 0.2579, 0.5], ["P", "4e", 0, 0.5617, 0.25], ["P", "8f", 0.1777, 0.0945, 0.2502]], "relaxed_in": "r²SCAN", "before_relaxation": {"source": "a calculated one from the Open Quantum Materials Database", "space_group": "C2/c", "cell": {"a": 9.442, "b": 5.449, "c": 11.64, "beta": 105.62}, "sites": [["Nb", "8f", 0.049, 0.0836, 0.896], ["V", "8f", 0.1153, 0.418, 0.0955], ["V", "8f", 0.2176, 0.4156, 0.4046], ["C", "4c", 0.25, 0.25, 0], ["C", "8f", 0.086, 0.2582, 0.5], ["P", "4e", 0, 0.559, 0.25], ["P", "8f", 0.1789, 0.0952, 0.2502]]}}, "notes_on_the_results": {"notes": ["Through its 3 C and 3 P, Nb shares a face with 1 Nb, edges with 1 Nb and 8 V, and corners with 1 Nb (Nb–C–Nb 180°) and 8 V. Through its 3 C and 3 P, each V shares a face with 1 V, edges with 4 Nb and 5 V, and corners with 4 Nb and 5 V (V–C/P–V 142 to 180°).", "The formation energy is relative to bcc Nb, bcc V, graphite and black P (measured enthalpies usually start from red P or else from white P, which lies higher).", "No lower state came from starting with parallel or opposed spins."]}, "run_times": {"relaxation_and_ground_state": ["The learned potential PET-OMat, first guess at the structure, which DFT may not use (24 atoms): 13 s on 4 vCPUs (AMD EPYC).", "r²SCAN single point (24 atoms, 36 k-points, spin-polarised): 40 s on 4 vCPUs (Intel Xeon).", "r²SCAN single point, 11 runs: from 10 s (24 atoms, 120 k-points, light settings) to 50 s (24 atoms, 120 k-points, spin-polarised, light settings) on 16 vCPUs (Intel Xeon), summing to 5.8 min.", "r²SCAN relaxation (24 atoms, 144 k-points, 6 steps): 33 s on 16 vCPUs (Intel Xeon).", "r²SCAN single point with band energies (24 atoms, 147 k-points, bands at 219 k-points): 38 s on 16 vCPUs (Intel Xeon).", "Together these used 1.9 vCPU-hours."]}}